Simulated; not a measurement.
{"formula": "MgSiN2", "space_group": "Pna2_1", "property": "phonon spectrum", "method": {"name": "harmonic phonons by finite displacements in r²SCAN", "program": "The DFT code for the forces and phonopy 4.13 for the interpolation, with our own scripts for the force constants and sums", "known_error": "In our tests of r²SCAN on insulators without moments, the highest optical frequency at Γ, without any longitudinal shift, was typically 1.3% from the measured one (91 crystals) and the entropy at 298 K 1.2% (62), with nine in ten within about 6 and 4%, but one soft polar mode was 30% too low."}, "notes": ["The force constants are from frozen waves at 12 distinct wavevectors, on a superlattice that is at least 10 Å across.", "The LO–TO splitting is from Born charges and ε∞ found by perturbation theory with r²SCAN.", "The optical frequencies at Γ are without the shift of the longitudinal modes.", "The sums over the modes are given whether or not the crystal survives to each temperature, and leave out anharmonicity and thermal expansion.", "An instability between the calculated wavevectors could be missed, as could a weak one to a uniform strain.", "The Debye temperature is that of a Debye spectrum with the same mean frequency, and can lie far from the usual one, which rests on the sound waves.", "The dispersion's lines are in the reciprocal axes of the conventional cell, and run from Γ up to the wave that doubles the primitive cell. A point with * is interpolated, which is least sure for the lowest branches, and can make a real mode imaginary. At ζ = 0 the longitudinal modes have their shift for that direction.", "Wavevectors q are in the reciprocal axes of the conventional cell.", "The remaining notes are on the crystal's structure and ground state.", "The gap in r²SCAN is typically 20 to 30% too narrow, by our tests."], "caution": "The crystal's structure or ground state is in some doubt; see the notes after the results.", "values": {"has_imaginary_modes": false, "highest_frequency_cm-1": 1036, "optical_frequencies_at_gamma_cm-1": [223, 227, 228, 248, 292, 296, 306, 318, 324, 332, 354, 361, 365, 402, 407, 413, 444, 448, 470, 504, 518, 523, 526, 536, 544, 570, 586, 602, 626, 637, 647, 689, 711, 712, 750, 758, 787, 838, 850, 860, 896, 907, 917, 926, 968], "highest_longitudinal_frequency_at_gamma_cm-1": 1036, "frequencies_at_zone_boundary_cm-1": {"q = (0, 1/2, 0)": [161, 161, 168, 168, 241, 241, 272, 272, 285, 285, 326, 326, 335, 335, 360, 360, 400, 400, 427, 427, 469, 469, 481, 481, 512, 512, 555, 555, 592, 592, 626, 626, 638, 638, 700, 700, 727, 727, 799, 799, 843, 843, 904, 904, 915, 915, 1000, 1000], "q = (1/2, 0, 0)": [161, 161, 169, 169, 219, 219, 263, 263, 279, 279, 310, 310, 351, 351, 369, 369, 377, 377, 442, 442, 478, 478, 505, 505, 520, 520, 538, 538, 570, 570, 617, 617, 644, 644, 705, 705, 761, 761, 770, 770, 853, 853, 903, 903, 930, 930, 982, 982], "q = (0, 0, 1/2)": [162, 162, 173, 173, 203, 203, 222, 222, 296, 296, 311, 311, 338, 338, 363, 363, 374, 374, 464, 464, 479, 479, 493, 493, 537, 537, 554, 554, 570, 570, 616, 616, 648, 648, 721, 721, 746, 746, 809, 809, 847, 847, 855, 855, 938, 938, 993, 993], "q = (0, 1/2, 1/2)": [167, 167, 195, 195, 230, 230, 249, 249, 270, 270, 306, 306, 359, 359, 375, 375, 395, 395, 418, 418, 461, 461, 503, 503, 514, 514, 544, 544, 587, 587, 617, 617, 644, 644, 725, 725, 738, 738, 809, 809, 843, 843, 872, 872, 946, 946, 988, 988], "q = (1/2, 1/2, 0)": [176, 176, 204, 204, 226, 226, 238, 238, 312, 312, 317, 317, 366, 366, 369, 369, 399, 399, 428, 428, 442, 442, 467, 467, 517, 517, 565, 565, 566, 566, 604, 604, 648, 648, 717, 717, 726, 726, 795, 795, 854, 854, 899, 899, 949, 949, 970, 970], "q = (1/2, 0, 1/2)": [192, 192, 192, 192, 252, 252, 252, 252, 280, 280, 280, 280, 330, 330, 330, 330, 414, 414, 414, 414, 482, 482, 482, 482, 531, 531, 531, 531, 598, 598, 598, 598, 698, 698, 698, 698, 784, 784, 784, 784, 856, 856, 856, 856, 970, 970, 970, 970], "q = (1/2, 1/2, 1/2)": [194, 194, 202, 202, 238, 238, 265, 265, 301, 301, 301, 301, 326, 326, 331, 331, 420, 420, 438, 438, 459, 459, 466, 466, 527, 527, 542, 542, 573, 573, 599, 599, 676, 676, 688, 688, 788, 788, 811, 811, 851, 851, 865, 865, 960, 960, 975, 975]}, "dispersion_cm-1": {"(ζ, 0, 0)": {"ζ = 0": [0, 0, 0, 223, 227, 228, 248, 292, 296, 306, 318, 324, 332, 354, 365, 372, 402, 407, 414, 444, 448, 470, 504, 518, 523, 532, 536, 544, 570, 586, 625, 637, 647, 655, 711, 712, 721, 750, 758, 788, 838, 860, 896, 907, 917, 926, 940, 1033], "ζ = 1/4*": [86, 101, 150, 211, 232, 243, 246, 253, 290, 291, 297, 314, 330, 344, 354, 370, 412, 422, 427, 446, 462, 469, 504, 511, 527, 529, 534, 550, 554, 579, 622, 625, 645, 649, 706, 710, 738, 753, 770, 782, 843, 859, 899, 906, 925, 937, 939, 1019], "ζ = 1/2": [161, 161, 169, 169, 219, 219, 263, 263, 279, 279, 310, 310, 351, 351, 369, 369, 377, 377, 442, 442, 478, 478, 505, 505, 520, 520, 538, 538, 570, 570, 617, 617, 644, 644, 705, 705, 761, 761, 770, 770, 853, 853, 903, 903, 930, 930, 982, 982]}, "(0, ζ, 0)": {"ζ = 0": [0, 0, 0, 223, 227, 228, 248, 292, 296, 306, 318, 324, 332, 354, 361, 365, 407, 413, 414, 447, 448, 470, 504, 523, 526, 534, 536, 552, 570, 586, 602, 625, 637, 647, 689, 712, 717, 758, 787, 799, 838, 850, 896, 905, 907, 926, 968, 1024], "ζ = 1/4*": [84, 85, 128, 219, 235, 248, 252, 265, 286, 302, 311, 334, 344, 345, 359, 375, 393, 395, 433, 438, 447, 474, 492, 505, 519, 519, 544, 566, 573, 589, 612, 630, 637, 644, 692, 709, 719, 744, 794, 800, 839, 848, 899, 906, 908, 923, 979, 1017], "ζ = 1/2": [161, 161, 168, 168, 241, 241, 272, 272, 285, 285, 326, 326, 335, 335, 360, 360, 400, 400, 427, 427, 469, 469, 481, 481, 512, 512, 555, 555, 592, 592, 626, 626, 638, 638, 700, 700, 727, 727, 799, 799, 843, 843, 904, 904, 915, 915, 1000, 1000]}, "(0, 0, ζ)": {"ζ = 0": [0, 0, 0, 223, 227, 228, 248, 292, 296, 306, 318, 324, 350, 361, 365, 373, 402, 407, 413, 444, 448, 470, 504, 518, 526, 526, 544, 570, 571, 586, 602, 630, 637, 647, 689, 711, 750, 758, 783, 787, 838, 850, 860, 896, 917, 926, 968, 1036], "ζ = 1/4": [89, 104, 173, 192, 212, 233, 235, 259, 260, 291, 300, 318, 320, 367, 367, 379, 384, 422, 438, 450, 466, 478, 496, 506, 520, 538, 546, 563, 573, 589, 595, 632, 635, 666, 680, 716, 752, 753, 792, 806, 840, 851, 856, 875, 924, 938, 971, 1024], "ζ = 1/2": [162, 162, 173, 173, 203, 203, 222, 222, 296, 296, 311, 311, 338, 338, 363, 363, 374, 374, 464, 464, 479, 479, 493, 493, 537, 537, 554, 554, 570, 570, 616, 616, 648, 648, 721, 721, 746, 746, 809, 809, 847, 847, 855, 855, 938, 938, 993, 993]}}, "density_of_states": {"bin_width_cm-1": 100, "percent_of_modes": [0, 6, 15, 15, 13, 14, 9, 9, 10, 8, 1]}, "mean_frequency_cm-1": 531, "mean_frequency_by_element_cm-1": {"Mg": 334, "Si": 530, "N": 629}, "debye_temperature_of_the_mean_frequency_K": 1018, "widest_gap_cm-1": 13, "branch_groups": [{"branches": 40, "range_cm-1": [0, 825], "kinetic_energy_percent": {"N": 44, "Mg": 30, "Si": 26}}, {"branches": 8, "range_cm-1": [838, 1036], "kinetic_energy_percent": {"N": 80, "Si": 19}}], "zero_point_energy_meV_per_atom": 98.7, "vibrational_free_energy_meV_per_atom": {"50 K": 99, "100 K": 98, "200 K": 95, "298 K": 86, "600 K": 31, "1000 K": -94}, "vibrational_entropy_J_per_K_mol_atoms": {"50 K": 0.2, "100 K": 1.3, "200 K": 5.8, "298 K": 10.8, "600 K": 23.9, "1000 K": 35.4}, "isochoric_heat_capacity_J_per_K_mol_atoms": {"50 K": 0.6, "100 K": 3.4, "200 K": 10.1, "298 K": 15.0, "600 K": 21.4, "1000 K": 23.6}, "isochoric_specific_heat_at_298_K_J_per_g_K": 0.748, "mean_on_site_force_constant_N_per_m": {"Mg": 182, "Si": 556, "N": 371}, "rms_displacement_along_one_axis_at_298_K_Å": {"Mg": 0.069, "Si": 0.052, "N": 0.062}, "rms_displacement_along_one_axis_at_0_K_Å": {"Mg": 0.049, "Si": 0.038, "N": 0.049}, "rms_displacement_by_axis_at_298_K_Å": {"Mg": {"a": 0.068, "b": 0.064, "c": 0.074}, "Si": {"a": 0.052, "b": 0.052, "c": 0.052}, "N": {"a": 0.063, "b": 0.06, "c": 0.063}}}, "measured": ["The measured heat capacity is 15.43 J/(K·mol of atoms), at 300 K, by adiabatic calorimetry (Bruls et al., Journal of Physical Chemistry B, 1998).", "A measured heat capacity is at constant pressure, and so tends to lie above one at constant volume. It also includes any share of the spins and of the conduction electrons.", "Measured: Debye temperature 900 K (polycrystal, from elastic constants).", "Measured: heat capacity 61.72 J/(mol K) (polycrystal, 300 K, adiabatic calorimetry).", "Measured: highest zone-centre phonon 1026 cm⁻¹ (wurtzite-derived orthorhombic, powder, Raman)."], "structure": {"cell": {"a": 5.272, "b": 6.453, "c": 4.985}, "sites": [["Mg", "4a", 0.0846, 0.1228, 0], ["Si", "4a", 0.0701, 0.6254, 0.0124], ["N", "4a", 0.0484, 0.5953, 0.3594], ["N", "4a", 0.1094, 0.1557, 0.4229]], "relaxed_in": "r²SCAN", "starting_structure": "a calculated one from the Materials Project"}, "ground_state": {"method": "r²SCAN", "program": "dft", "energy_above_hull_meV_per_atom": 0, "magnetic_order": "none"}, "notes_on_the_results": {"notes": ["The zone's boundary is listed only where a wave doubles the cell. The softest mode there has 39% of its kinetic energy on Mg, 31% on Si and 30% on N, and moves the atoms mostly along c. Mg moves furthest.", "The remaining notes are on the crystal's structure and ground state.", "Learned potentials relaxed some other structures of this formula and put them higher, and DFT didn't calculate them, so one may still be lower."]}, "run_times": {"this_property": ["r²SCAN single point, 25 runs (16 atoms, 64 k-points): 9 to 18 s each on 4 vCPUs (AMD EPYC), summing to 5.8 min.", "r²SCAN single point, 132 runs: from 9 s (32 atoms, 32 k-points) to 36 s (64 atoms, 16 k-points) on 16 vCPUs (AMD EPYC), summing to 37 min.", "r²SCAN DFPT permittivity and Born charges with their ground state (16 atoms, 72 k-points, further k-points of its own for the field's response): 10 s on 16 vCPUs (AMD EPYC).", "phonopy, phonon spectrum and thermal properties from given force constants (16 atoms): 4 s on 4 vCPUs (AMD EPYC).", "phonopy, phonon density of states from given force constants (16 atoms): 2 s on 4 vCPUs (AMD EPYC).", "phonopy, phonon dispersion from given force constants (16 atoms): 2 s on 4 vCPUs (AMD EPYC).", "Together these used 10 vCPU-hours."]}}